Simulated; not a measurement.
{"formula": "RbAgSe4", "space_group": "P2_12_12_1", "property": "orbital make-up of the electronic states", "method": {"name": "r²SCAN+rVV10, with Löwdin's projections of the states", "program": "our DFT code", "known_error": "In our tests on 61 crystals, our DFT code and VASP agreed within 0.05 eV on a centre and 1 point on a share nine times in ten, but another choice of orbitals often changes a share by 10 to 60% of itself, and typically moves a centre by 0.1 eV, or by 0.3 for an early metal's d and 0.7 for a metal's p."}, "notes": ["Our DFT code projects the states on free atoms' orbitals, made orthogonal by Löwdin's method, and our own script averages over energy, so counts and shares are approximate.", "A shell's centre is the mean energy of the middle 80% of its filled states, over all its element's atoms, and its marks are the means around their 10% and 90% points. Its count includes its share of the bonds, so a formally empty shell has one too.", "Energies are from the valence-band top, and states are counted down to −12 eV, or −17 for Rb 4p and Se 4p. A shell may have gaps between its marks, so its centre is a mean and needn't be a level. Weight in a distant band can pull a mark far out, and the centre too.", "The shares of the highest filled and the lowest empty state are means over any states that are degenerate with them. Those within 0.3 eV can differ, since a flatter band nearby can outweigh that state.", "The rest of the states lies in shells that aren't named, such as most elements' outer s, or in no orbital, as between the atoms. Most metals' empty p shells aren't projected on, so their neighbours' counts and shares take in part of that weight.", "These states are calculated without spin–orbit coupling, which would split Rb 4p and Se 4p.", "The remaining notes are on the crystal's structure and ground state.", "r²SCAN+rVV10 puts Cu's and Ag's filled d levels too high, so such a compound's gap is typically 0.6 to 1.1 eV too narrow, and can close."], "values": {"filled_shells": {"Rb 4p": {"electrons_per_atom": 6.0, "centre_eV": -10.84, "lower_mark_eV": -11.1, "upper_mark_eV": -10.7}, "Ag 4d": {"electrons_per_atom": 9.8, "centre_eV": -3.5, "lower_mark_eV": -4.5, "upper_mark_eV": -1.7}, "Se 4p": {"electrons_per_atom": 4.4, "centre_eV": -2.88, "lower_mark_eV": -6.3, "upper_mark_eV": -0.5}}, "shares_within_0.3_eV_of_the_valence_band_top_percent": {"Se 4p": 85, "Ag 4d": 10, "the rest": 5}, "shares_within_0.3_eV_of_the_conduction_band_bottom_percent": {"Se 4p": 77, "Ag 4d": 3, "the rest": 20}, "shares_of_the_highest_filled_state_percent": {"Se 4p": 85, "Ag 4d": 10, "the rest": 4}, "shares_of_the_lowest_empty_state_percent": {"Se 4p": 75, "Ag 4d": 3, "the rest": 22}}, "structure": {"cell": {"a": 5.765, "b": 8.852, "c": 13.274}, "sites": [["Rb", "4a", 0.1654, 0.055, 0.3388], ["Ag", "4a", 0.0353, 0.1349, 0.0661], ["Se", "4a", 0.0873, 0.5799, 0.9227], ["Se", "4a", 0.1301, 0.6825, 0.6153], ["Se", "4a", 0.135, 0.3626, 0.8168], ["Se", "4a", 0.1917, 0.8617, 0.1034]], "relaxed_in": "r²SCAN+rVV10", "starting_structure": "a measured one from the Crystallography Open Database"}, "ground_state": {"method": "r²SCAN+rVV10", "program": "our DFT code", "energy_above_hull_meV_per_atom": 0, "magnetic_order": "none"}, "notes_on_the_results": {"notes": ["The highest energy at which Rb 4p holds most of the states is −10.54 eV, and the next band begins 4.75 eV above that."]}, "run_times": {"this_property": ["Our DFT code, r²SCAN+rVV10 single point with density of states (24 atoms, 45 k-points, 350-point k-mesh for the density of states): 2.9 min on 16 vCPUs (AMD EPYC)."]}}